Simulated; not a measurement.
{"formula": "HgGa2Se4", "space_group": "I-4", "property": "Seebeck coefficient against doping and temperature", "of": {"carriers": "holes"}, "method": {"name": "Boltzmann equation at a constant relaxation time, on r²SCAN's bands with spin–orbit coupling and without rVV10", "program": "The DFT code and BoltzTraP2 26.3.1", "known_error": "In our only tests with gaps over 1 eV in r²SCAN, on three oxides and TiCoSb, whose gaps reach 2.2 eV, it fell short of all 14 measured coefficients, typically by a third."}, "notes": ["BoltzTraP2 interpolated the bands from 169 k-points that symmetry leaves distinct, and misses further points near the edges by about 1 meV.", "Each mass is that of one parabolic band with as many holes and the same conductivity or Seebeck coefficient.", "The values without an axis are for grains of all orientations side by side.", "While one sign of carrier conducts, the coefficient depends on how the relaxation time changes with energy, and not on its length. The second set of values has scattering in proportion to the density of states, which in doped crystals missed measurements by more, nearly always falling short, and sometimes had the wrong sign.", "Doping only moves the Fermi level in the static crystal's bands, which is crude at 10²¹ per cm³. Phonon drag and polarons are left out, and whether the crystal can be so doped or so heated isn't calculated.", "The remaining notes are on the crystal's structure and ground state.", "The gap in r²SCAN+rVV10 is typically 20 to 30% too narrow, by our tests.", "With spin–orbit coupling a gap in r²SCAN+rVV10 is usually too narrow, so it needn't be nearer the real one than the gap without."], "caution": "Some of these results are doubtful; see the notes after them.", "structure": {"cell": {"a": 5.756, "c": 10.782}, "sites": [["Hg", "2a", 0, 0, 0], ["Ga", "2b", 0, 0, 0.5], ["Ga", "2c", 0, 0.5, 0.25], ["Se", "8g", 0.2227, 0.24, 0.64]], "relaxed_in": "r²SCAN+rVV10", "starting_structure": "a calculated one from the Materials Project"}, "values": {"net_doping_per_cm3": [1e+18, 1e+19, 1e+20, 1e+21], "seebeck_coefficient_microvolt_per_K": {"300 K": [429, 252, 142, 67], "600 K": [618, 424, 252, 120], "900 K": [710, 514, 324, 160]}, "seebeck_coefficient_with_scattering_by_density_of_states_microvolt_per_K": {"300 K": [303, 122, 33, 18], "600 K": [454, 261, 104, 36], "900 K": [541, 357, 177, 60]}, "seebeck_coefficient_by_axis_microvolt_per_K": {"a": {"300 K": [419, 243, 139, 63], "600 K": [610, 416, 245, 112], "900 K": [701, 504, 315, 151]}, "c": {"300 K": [460, 279, 148, 75], "600 K": [639, 443, 266, 135], "900 K": [731, 534, 342, 176]}}, "conductivity_over_relaxation_time_1e18_per_ohm_m_s": {"300 K": [0.042, 0.38, 2.9, 23], "600 K": [0.028, 0.28, 2.6, 21], "900 K": [0.023, 0.23, 2.2, 19]}, "conductivity_over_relaxation_time_by_axis_1e18_per_ohm_m_s": {"a": {"300 K": [0.048, 0.43, 3.0, 24], "600 K": [0.03, 0.3, 2.7, 21], "900 K": [0.023, 0.23, 2.2, 18]}, "c": {"300 K": [0.03, 0.29, 2.5, 22], "600 K": [0.025, 0.25, 2.4, 22], "900 K": [0.022, 0.22, 2.2, 20]}}, "undoped_seebeck_coefficient_microvolt_per_K": {"900 K": -567}, "undoped_seebeck_coefficient_with_scattering_by_density_of_states_microvolt_per_K": {"900 K": -741}, "undoped_seebeck_coefficient_by_axis_microvolt_per_K": {"a": {"900 K": -594}, "c": {"900 K": -482}}, "undoped_conductivity_over_relaxation_time_1e18_per_ohm_m_s": {"900 K": 0.0014}, "undoped_conductivity_over_relaxation_time_by_axis_1e18_per_ohm_m_s": {"a": {"900 K": 0.0015}, "c": {"900 K": 0.00098}}, "undoped_carriers_of_each_sign_per_cm3": {"900 K": 7700000000000000.0}, "fermi_level_below_the_valence_band_top_eV": {"300 K": [-0.06, 0.01, 0.09, 0.25], "600 K": [-0.21, -0.09, 0.05, 0.23], "900 K": [-0.4, -0.22, -0.03, 0.19]}, "conductivity_mass_in_electron_masses": {"300 K": [0.67, 0.74, 0.98, 1.2], "600 K": [0.99, 1.0, 1.1, 1.3], "900 K": [1.2, 1.2, 1.3, 1.5]}, "seebeck_mass_in_electron_masses": {"300 K": [0.6, 0.69, 1.2, 2.3], "600 K": [1.3, 1.4, 1.6, 2.2], "900 K": [1.8, 1.8, 1.9, 2.2]}, "highest_power_factor_over_relaxation_time_1e10_W_per_m_K2_s": {"300 K": 10, "600 K": 31, "900 K": 48}, "doping_at_that_power_factor_per_cm3": {"300 K": 9e+20, "600 K": 1e+21, "900 K": 1e+21}, "seebeck_coefficient_at_that_power_factor_microvolt_per_K": {"300 K": 69, "600 K": 120, "900 K": 160}, "with_a_coefficient_of_at_least_100_microvolt_per_K": {"highest_power_factor_over_relaxation_time_1e10_W_per_m_K2_s": {"300 K": 8.6}, "doping_at_that_power_factor_per_cm3": {"300 K": 3e+20}, "seebeck_coefficient_at_that_power_factor_microvolt_per_K": {"300 K": 101}}, "gap_of_these_bands_eV": 1.32}, "ground_state": {"method": "r²SCAN+rVV10", "program": "dft", "energy_above_hull_meV_per_atom": 0, "magnetic_order": "none"}, "notes_on_the_results": {"notes": ["The bands have a gap of 1.32 eV, against a gap of 1.44 eV without spin–orbit coupling.", "Within 0.3 eV of their top, the valence bands have maxima at Γ (one valley) and at Γ (one valley, 0.12 eV lower).", "The undoped values hang on the gap, and the coefficient above all on the assumption that electrons and holes have the same relaxation time. At 900 K they hold only for a perfect crystal, since a real one's defects can outnumber so few carriers. At 300 and 600 K the gap is too wide for the sums to give them.", "The highest power factor is sought among the dopings of 10¹⁷ to 10²¹ per cm³ that give the coefficient the carriers' own sign, and leave the Fermi level within 0.5 eV of the gap. At 600 and 900 K it is still rising at one of those limits. At 300 K its coefficient is under 100 μV/K in size, so the carriers' own conduction of heat would leave a poor thermoelectric."]}, "run_times": {"this_property": ["r²SCAN single point, 2 runs (7 atoms): 8 s (4×4×4 k-mesh) and 13 s (245 k-points) on 4 vCPUs (Intel Xeon).", "r²SCAN single point with band energies, 2 runs (7 atoms, 4×4×4 k-mesh): 7 s (bands at 3 k-points) and 16 s (bands at 62 k-points) on 4 vCPUs (Intel Xeon).", "r²SCAN+SOC single point with band energies, 4 runs (7 atoms, 4×4×4 k-mesh): from 12 s (bands at 18 k-points) to 26 s (bands at 112 k-points) on 16 vCPUs (AMD EPYC), summing to 67 s.", "BoltzTraP2, band interpolation and Boltzmann transport (7 atoms, 10 bands, 169 irreducible k-points): 10 s on 4 vCPUs (AMD EPYC).", "BoltzTraP2, band interpolation and search for valleys (7 atoms, 10 bands, 169 irreducible k-points): 8 s on 4 vCPUs (AMD EPYC).", "Together these used 22 vCPU-minutes."]}}